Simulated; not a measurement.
{"formula": "MgCdO2", "space_group": "R3m", "property": "doping limits", "method": {"name": "r²SCAN supercells of the charged native defects, at one k-point, corrected for their size, and set against HSE06's band edges", "program": "VASP 6.6.1, with our DFT code for the band edges and the permittivity, and pydefect 0.10.1 for the correction", "known_error": "Where two crystals' limits differed by 0.75 eV or more, the one with the lower value had reached the higher measured carrier density in 26 of 26 p-type pairs, mostly against three oxides, and 36 of 47 n-type ones, and in wide gaps the limits can be too hopeful by 0.7 eV or more."}, "notes": ["The limits are from vacancies of Mg, Cd and O; interstitial Mg, Cd and O; the antisites O on Mg, O on Cd, Mg on O and Cd on O. Net charges are in brackets, with any spin. With its electrons paired, each is taken at its usual charges, or, if it has none, at growing charges of both signs, up to one that is too great for it, and beyond 4 only as far as its ions' full charges lead. Unpaired electrons are tried where one of those states has a level for them. A listed state needn't be the defect's stable one anywhere in the gap, and at a high charge may include carriers that the host traps beside it. The supercell has 64 atoms, and its images lie 9.6 Å apart. There, at one mean-value k-point, away from Γ, VASP relaxed 70 defect structures with PBEsol, and then, with r²SCAN, each defect's best at each charge that it held. A relaxation stops, often at its first step in the second functional, once it is predicted to gain under 4 meV more in the first or 8 meV in the second, and that gain is counted. One that runs out of steps may have up to 50 meV left. The size correction (after Kumagai and Oba) uses a static permittivity of 7.1 to 8.0 by axis.", "A limit is the Fermi level at which the first of these native defects costs nothing, and says nothing of whether a dopant dissolves or is shallow.", "The remaining notes are on the crystal's structure and ground state.", "The gap of an oxide of Zn, Cd, In or tetravalent Sn in r²SCAN is often half the real one."], "caution": "Some of these results are doubtful; see the notes after them.", "structure": {"cell": {"a": 3.37, "c": 17.02}, "sites": [["Mg", "3a", 0, 0, 0], ["Cd", "3a", 0, 0, 0.4965], ["O", "3a", 0, 0, 0.3676], ["O", "3a", 0, 0, 0.8858]], "relaxed_in": "r²SCAN", "starting_structure": "a calculated one from the Alexandria database"}, "values": {"host_band_gap_eV": 2.17, "p_type_limit_above_valence_band_eV": null, "n_type_limit_below_conduction_band_eV": -1.69, "growth_for_these_limits": "the best for each doping"}, "ground_state": {"method": "r²SCAN", "program": "our DFT code", "energy_above_hull_meV_per_atom": 153, "magnetic_order": "none"}, "notes_on_the_results": {"notes": ["Aligned by the mean electrostatic potential, HSE06's valence-band top lies 0.71 eV below r²SCAN's, and its conduction-band bottom 0.26 eV above r²SCAN's, whose gap is 1.20 eV with the supercell's settings. The chemical potentials are bounded by the crystal's competing phases, calculated in our DFT code with r²SCAN at 0 K, and by O₂ at 1000 K and 1 bar, with free energies from CODATA and the NIST-JANAF tables. Any lower form of its own formula is ignored. These energies put the crystal 153 meV per atom above its competing phases of other formulas, so it is taken as level with them, which narrows the chemical potentials' range or fixes them. No growth is in equilibrium with so unstable a crystal. Its own atoms' chemical potentials are on average 0.15 eV higher than those that are used, and one element's may be many times that, which could shift a limit either way.", "p-type limit: not settled, since the whole cell rearranged around one form of Mg on O (4+), which might pin first. The structures that did settle put it at 0.16 eV or more, counted from the valence-band top into the gap. With the Fermi level at that value, the O vacancy (2+) costs nothing. This is with chemical potentials, counted from the elements at 0 K, of −4.85 eV for Mg, −1.41 eV for Cd and −1.10 eV for O, in equilibrium with O₂ gas at 1000 K and 1 bar, solid CdO from the Materials Project and solid MgO from the Materials Project.", "In that growth, with the Fermi level at the valence-band top, the formation energies, in the order in which the donors would pin it, are −0.33 eV for the O vacancy (2+), −0.20 eV for interstitial Mg (2+), 1.66 eV for Cd on O (4+), 0.42 eV for the O vacancy (+, spin 1/2), 1.30 eV for Cd on O (3+, spin 1/2), 1.27 eV for interstitial Cd (2+), 2.59 eV for Mg on O (4+), 1.40 eV for Cd on O (2+), 2.46 eV for Mg on O (3+, spin 1/2), 2.60 eV for Mg on O (2+), 4.11 eV for O on Cd (2+), 4.47 eV for O on Mg (2+), 3.97 eV for O on Cd (+, spin 1/2) and 4.36 eV for O on Mg (+, spin 1/2). Where a defect costs more at a greater charge, by these energies it never takes that charge with the Fermi level in the gap. Around the O vacancy (2+), its nearest Mg (at first 1.94 Å away) moves about 0.4 Å outwards, and its 3 nearest Cd (at first 2.17 Å away) move about 0.15 Å outwards.", "n-type limit: −1.69 eV, counted from the conduction-band bottom into the gap, and so inside the band. Only with the Fermi level there would the Mg vacancy (2−) cost nothing. This is with chemical potentials, counted from the elements at 0 K, of −3.43 eV for Mg, 0.00 eV for Cd and −2.51 eV for O, in equilibrium with elemental Cd, solid CdO from the Materials Project and solid MgO from the Materials Project.", "In that growth, with the Fermi level at the conduction-band bottom, the formation energies, in the order in which the acceptors would pin it, are 3.38 eV for the Mg vacancy (2−), 4.04 eV for the Cd vacancy (2−), 4.39 eV for interstitial O (2−), 6.87 eV for O on Mg (2−), 7.16 eV for O on Cd (2−), 3.97 eV for interstitial O (−, spin 1/2), 4.15 eV for the Mg vacancy (−, spin 1/2), 4.50 eV for the Cd vacancy (−, spin 1/2), 7.27 eV for O on Mg (−, spin 1/2) and 7.51 eV for O on Cd (−, spin 1/2). Where a defect costs more at a greater charge, by these energies it never takes that charge with the Fermi level in the gap. Around the Mg vacancy (2−), its 4 nearest O (at first 1.94 to 2.03 Å away) move by 0.1 to 0.5 Å outwards.", "O on Mg (4+), O on Mg (3+), O on Cd (4+) and O on Cd (3+) are left out, since each doesn't hold that charge here, and takes electrons from the valence band or from distant atoms. O on Mg (4−), O on Mg (3−), O on Cd (4−), O on Cd (3−), Mg on O (2−), Mg on O (−), Cd on O (2−) and Cd on O (−) are left out, since each doesn't hold that charge here, and gives electrons to the conduction band or to distant atoms. Whether a defect holds a charge was tested only in PBEsol or r²SCAN, so a state that is left out might be held with the Fermi level between r²SCAN's band edge and HSE06's. The n-type limit lies beyond r²SCAN's own band edge, so such a state could pin the Fermi level sooner. Far inside a band, a charge state that wasn't calculated can form first. So may one that the defect doesn't hold at the band's edge. Such a limit can therefore be too hopeful, by up to about 1 eV.", "The remaining notes are on the crystal's structure and ground state.", "Another structure of this formula, one from OQMD in space group R-3m, lies 95 meV per atom below the crystal."]}, "run_times": {"this_property": ["Our DFT code, r²SCAN single point (4 atoms, 196 k-points): 5 s on 4 vCPUs (Intel Xeon).", "Our DFT code, HSE06 single point (4 atoms, 256 k-points): 11 s on 16 vCPUs (Intel Xeon).", "Our DFT code, r²SCAN single point with band energies (4 atoms, 432 k-points, bands at 4 k-points): 5 s on 4 vCPUs (Intel Xeon).", "Our DFT code, r²SCAN DFPT Γ-point phonons, permittivity and Born charges with their ground state (4 atoms, 500 k-points, further k-points of its own for the field's response): 18 s on 16 vCPUs (Intel Xeon).", "pydefect, finite-size charge corrections, 94 runs: 1 to 5 s each on 4 vCPUs, summing to 4.5 min.", "Its runs, timed or not, include those on the perfect crystal, and any on an element, but not those behind its hull of competing phases."]}}